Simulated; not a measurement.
{"formula": "RbLaI4", "space_group": "C2/c", "property": "orbital make-up of the electronic states", "method": {"name": "r²SCAN+rVV10, with Löwdin's projections of the states", "program": "our DFT code", "known_error": "In our tests on 61 crystals, our DFT code and VASP agreed within 0.05 eV on a centre and 1 point on a share nine times in ten, but another choice of orbitals often changes a share by 10 to 60% of itself, and typically moves a centre by 0.1 eV, or by 0.3 for an early metal's d and 0.7 for a metal's p."}, "notes": ["Our DFT code projects the states on free atoms' orbitals, made orthogonal by Löwdin's method, and our own script averages over energy, so counts and shares are approximate.", "A shell's centre is the mean energy of the middle 80% of its filled states, over all its element's atoms, and its marks are the means around their 10% and 90% points. Its count includes its share of the bonds, so a formally empty shell has one too.", "Energies are from the valence-band top, and states are counted down to −12 eV, or −17 for Rb 4p, La 5d and I 5p. A shell may have gaps between its marks, so its centre is a mean and needn't be a level. Weight in a distant band can pull a mark far out, and the centre too.", "The shares of the highest filled and the lowest empty state are means over any states that are degenerate with them. Those within 0.3 eV can differ, since a flatter band nearby can outweigh that state.", "The rest of the states lies in shells that aren't named, such as most elements' outer s, or in no orbital, as between the atoms. Most metals' empty p shells aren't projected on, so their neighbours' counts and shares take in part of that weight.", "The d shell of La is wide enough to take in part of the neighbours' states, so its weight in the filled states can be too high.", "The f shell of La is empty in the free atom, so its count is mixed in from other states, and its weight in the filled states depends much on the projection.", "r²SCAN puts the empty f levels of La too low, so their share of the lowest empty states can be too high.", "These states are calculated without spin–orbit coupling, which would split I 5p and Rb 4p.", "The remaining notes are on the crystal's structure and ground state.", "The gap of a halide in r²SCAN+rVV10 is typically 25 to 35% too narrow, by our tests.", "With spin–orbit coupling a gap in r²SCAN+rVV10 is usually too narrow, so it needn't be nearer the real one than the gap without."], "structure": {"cell": {"a": 11.491, "b": 17.155, "c": 8.052, "beta": 117.18}, "sites": [["Rb", "4e", 0, 0.2509, 0.25], ["La", "4e", 0, 0.9274, 0.25], ["I", "8f", 0.1705, 0.0661, 0.1948], ["I", "8f", 0.1914, 0.1938, 0.7296]], "relaxed_in": "r²SCAN+rVV10", "starting_structure": "a calculated one from the Alexandria database"}, "values": {"filled_shells": {"Rb 4p": {"electrons_per_atom": 6.0, "centre_eV": -9.79, "lower_mark_eV": -10.0, "upper_mark_eV": -9.7}, "La 5d": {"electrons_per_atom": 1.7, "centre_eV": null, "lower_mark_eV": null, "upper_mark_eV": -0.8}, "La 4f": {"electrons_per_atom": 0.2, "centre_eV": -0.7, "lower_mark_eV": -2.5, "upper_mark_eV": -0.2}, "I 5p": {"electrons_per_atom": 5.4, "centre_eV": -1.01, "lower_mark_eV": -1.9, "upper_mark_eV": -0.3}}, "shares_within_0.3_eV_of_the_valence_band_top_percent": {"I 5p": 96, "La 5d": 2, "La 4f": 1, "the rest": 1}, "shares_within_0.3_eV_of_the_conduction_band_bottom_percent": {"La 4f": 91, "La 5d": 7, "I 5p": 1, "the rest": 1}, "shares_of_the_highest_filled_state_percent": {"I 5p": 96, "La 4f": 2, "La 5d": 1, "the rest": 1}, "shares_of_the_lowest_empty_state_percent": {"La 4f": 50, "La 5d": 42, "I 5p": 4, "the rest": 5}}, "ground_state": {"method": "r²SCAN+rVV10", "program": "our DFT code", "energy_above_hull_meV_per_atom": 113, "magnetic_order": "none"}, "notes_on_the_results": {"notes": ["Part of La 5d lies far down, among the s bands, which pull its lower mark down to −9.5 eV, and can pull its centre too, which comes out at −2.13 eV, so neither is given as a value.", "The highest energy at which Rb 4p holds most of the states is −9.67 eV, and the next band begins 7.45 eV above that."]}, "run_times": {"this_property": ["Our DFT code, r²SCAN+rVV10 single point with density of states (12 atoms, 36 k-points, 392-point k-mesh for the density of states): 1.9 min on 16 vCPUs (Intel Xeon)."]}}